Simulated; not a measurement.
{"formula": "Rb6Ta4S25", "space_group": "C2/c", "property": "electric field gradients and quadrupole couplings", "method": {"name": "r²SCAN+rVV10", "program": "dft", "known_error": "In our tests on 74 crystals, 83 quadrupole couplings of various elements lay typically 10% from the measured ones, and within 25% four times in five, though small ones can be far off."}, "notes": ["The gradients are for atoms at rest. Vzz is the tensor's principal value of largest size. A coupling is the size of eQVzz/h, for the isotope's tabulated quadrupole moment Q (Stone, IAEA, INDC(NDS)-0833, 2021). A site's number counts its element's sites in the structure's order.", "Spin–orbit coupling is left out, which can move the gradients at and beside Ta. In our tests it moved some heavy elements' by next to nothing, and Bi's in Bi₂Se₃ by over half.", "The remaining notes are on the crystal's structure and ground state.", "The gap in r²SCAN+rVV10 is typically 20 to 30% too narrow, by our tests."], "caution": "Some of these results are doubtful; see the notes after them.", "values": {"sites": {"Rb1": {"Vzz_1e21_V_per_m2": -1.26, "asymmetry": 0.86, "Vzz_axis": "towards a neighbouring S", "isotope": "87Rb", "quadrupole_coupling_size_MHz": 4.07, "highest_NQR_line_MHz": 2.27}, "Rb2": {"Vzz_1e21_V_per_m2": 3.1, "asymmetry": 0.36, "Vzz_axis": "at 51° to its shortest bond (to S)", "isotope": "87Rb", "quadrupole_coupling_size_MHz": 10.0, "highest_NQR_line_MHz": 5.11}, "Rb3": {"Vzz_1e21_V_per_m2": -1.9, "asymmetry": 0.59, "Vzz_axis": "towards a neighbouring S", "isotope": "87Rb", "quadrupole_coupling_size_MHz": 6.14, "highest_NQR_line_MHz": 3.24}, "Ta1": {"Vzz_1e21_V_per_m2": -10.8, "asymmetry": 0.94, "isotope": "181Ta", "quadrupole_coupling_size_MHz": 830, "highest_NQR_line_MHz": 161}, "Ta2": {"Vzz_1e21_V_per_m2": 15.6, "asymmetry": 0.78, "isotope": "181Ta", "quadrupole_coupling_size_MHz": 1193, "highest_NQR_line_MHz": 239}, "S1": {"Vzz_1e21_V_per_m2": -25.6, "asymmetry": 0.57, "isotope": "33S", "quadrupole_coupling_size_MHz": 43.0, "highest_NQR_line_MHz": 22.6}, "S2": {"Vzz_1e21_V_per_m2": 25.2, "asymmetry": 0.49, "isotope": "33S", "quadrupole_coupling_size_MHz": 42.3, "highest_NQR_line_MHz": 22.0}, "S3": {"Vzz_1e21_V_per_m2": -27.3, "asymmetry": 0.55, "isotope": "33S", "quadrupole_coupling_size_MHz": 45.9, "highest_NQR_line_MHz": 24.1}, "S4": {"Vzz_1e21_V_per_m2": -3.02, "asymmetry": 0.66, "isotope": "33S", "quadrupole_coupling_size_MHz": 5.07, "highest_NQR_line_MHz": 2.71}, "S5": {"Vzz_1e21_V_per_m2": 24.4, "asymmetry": 0.53, "isotope": "33S", "quadrupole_coupling_size_MHz": 40.9, "highest_NQR_line_MHz": 21.4}, "S6": {"Vzz_1e21_V_per_m2": 22.8, "asymmetry": 0.59, "isotope": "33S", "quadrupole_coupling_size_MHz": 38.3, "highest_NQR_line_MHz": 20.2}, "S7": {"Vzz_1e21_V_per_m2": 20.1, "asymmetry": 0.23, "isotope": "33S", "quadrupole_coupling_size_MHz": 33.7, "highest_NQR_line_MHz": 17.0}, "S8": {"Vzz_1e21_V_per_m2": 21.3, "asymmetry": 0.37, "isotope": "33S", "quadrupole_coupling_size_MHz": 35.8, "highest_NQR_line_MHz": 18.3}, "S9": {"Vzz_1e21_V_per_m2": 22.1, "asymmetry": 0.46, "isotope": "33S", "quadrupole_coupling_size_MHz": 37.1, "highest_NQR_line_MHz": 19.2}, "S10": {"Vzz_1e21_V_per_m2": 24.7, "asymmetry": 0.55, "isotope": "33S", "quadrupole_coupling_size_MHz": 41.4, "highest_NQR_line_MHz": 21.7}, "S11": {"Vzz_1e21_V_per_m2": 22.1, "asymmetry": 0.63, "isotope": "33S", "quadrupole_coupling_size_MHz": 37.0, "highest_NQR_line_MHz": 19.7}, "S12": {"Vzz_1e21_V_per_m2": -3.56, "asymmetry": 0.11, "isotope": "33S", "quadrupole_coupling_size_MHz": 5.98, "highest_NQR_line_MHz": 3.0}, "S13": {"Vzz_1e21_V_per_m2": 25.2, "asymmetry": 0.64, "isotope": "33S", "quadrupole_coupling_size_MHz": 42.2, "highest_NQR_line_MHz": 22.5}}}, "structure": {"cell": {"a": 36.891, "b": 8.109, "c": 12.608, "beta": 98.22}, "sites": [["Rb", "8f", 0.0344, 0.186, 0.1078], ["Rb", "8f", 0.1239, 0.2779, 0.8677], ["Rb", "8f", 0.2101, 0.3556, 0.2632], ["Ta", "8f", 0.0879, 0.1949, 0.4436], ["Ta", "8f", 0.1783, 0.193, 0.5888], ["S", "4e", 0, 0.6732, 0.25], ["S", "8f", 0.0444, 0.4323, 0.4402], ["S", "8f", 0.044, 0.481, 0.7839], ["S", "8f", 0.0487, 0.0019, 0.3695], ["S", "8f", 0.0763, 0.1911, 0.631], ["S", "8f", 0.1132, 0.3189, 0.2921], ["S", "8f", 0.1187, 0.0354, 0.6006], ["S", "8f", 0.1353, 0.4256, 0.5645], ["S", "8f", 0.1433, 0.1258, 0.3696], ["S", "8f", 0.1861, 0.4631, 0.5118], ["S", "8f", 0.1917, 0.0924, 0.0434], ["S", "8f", 0.2016, 0.2186, 0.7602], ["S", "8f", 0.2286, 0.082, 0.5035]], "relaxed_in": "r²SCAN+rVV10", "starting_structure": "a measured one from the Crystallography Open Database"}, "ground_state": {"method": "r²SCAN+rVV10", "program": "dft", "energy_above_hull_meV_per_atom": 2, "magnetic_order": "none"}, "notes_on_the_results": {"notes": ["Where the asymmetry is near 1, Vzz's sign and axis say little."]}, "run_times": {"this_property": ["r²SCAN+rVV10 single point with electric field gradients (70 atoms, 25 k-points): 42 s on 16 vCPUs (AMD EPYC)."]}}